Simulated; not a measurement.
{"formula": "La3Ag4Si4", "space_group": "Immm", "property": "surface energy and work function", "of": {"face": "(1 0 0)", "termination": "La3Ag4Si4, with La3Ag4Si4 at 2.16 Å beneath it as cut"}, "method": {"name": "r²SCAN on a slab", "program": "dft", "known_error": "In our r²SCAN tests, work functions were 0.2 eV too low on average and up to 0.7 (37 faces of 16 crystals), and five elements' mean surface energies within 21% of measurement; compounds' are untested."}, "notes": ["The surface stress is rough: in our test on one face of a metal, it went from 0.8 to 1.9 N/m with the mesh and the thickness.", "The cut breaks 17.9 La–Si (3.25 to 3.42 Å), 14.3 La–Ag (3.26 to 3.37 Å), 3.6 Ag–Ag (3.07 Å) and 3.6 Ag–Si (2.63 Å) bonds per nm², for the two new faces together.", "The slab is bare and stoichiometric. A learned potential (PET-OMat) chose its cut and starting positions, from which r²SCAN relaxed it. A reconstruction may have been missed, and no other thickness was tried."], "values": {"surface_energy_J_per_m2": 1.37, "work_function_eV": 3.67, "tensile_surface_stress_averaged_over_directions_N_per_m": 0.7, "outer_atoms_move_out_from_slab_middle_A": {"La": -0.16, "Ag": {"least": -0.05, "greatest": 0.06}, "Si": {"least": -0.18, "greatest": 0.01}}}, "structure": {"cell": {"a": 4.323, "b": 4.347, "c": 25.728}, "sites": [["La", "2a", 0, 0, 0], ["La", "4j", 0.5, 0, 0.3507], ["Ag", "4i", 0, 0, 0.2501], ["Ag", "4j", 0.5, 0, 0.0948], ["Si", "4i", 0, 0, 0.4537], ["Si", "4j", 0.5, 0, 0.1916]], "relaxed_in": "r²SCAN", "starting_structure": "a calculated one, made by putting other elements into a structure from the Materials Project or the Crystallography Open Database and relaxing it with the learned potential PET-OMat", "slab": {"atoms": 55, "thickness_A": 10.8, "surface_cell": {"a": 4.35, "b": 25.73, "gamma": 90.0}}}, "ground_state": {"method": "r²SCAN", "program": "dft", "energy_above_hull_meV_per_atom": 29, "magnetic_order": "none"}, "run_times": {"this_property": ["The learned potential PET-OMat, first guess at the structure, which DFT may not use (11 atoms): 8 s on 4 vCPUs (Intel Xeon).", "The learned potential PET-OMat, screening and relaxations of candidate slabs, 3 runs (at most 112 atoms): from 44 s (1 face) to 4.5 min (14 faces) on 16 vCPUs, summing to 6.0 min.", "r²SCAN relaxation in a fixed cell, 3 runs (18 k-points, cell with vacuum, 6 steps): from 46 s (55 atoms) to 2.5 min (44 atoms) on 16 vCPUs, summing to 4.2 min.", "r²SCAN single point, 6 runs: from 36 s (55 atoms, 39 k-points, cell with vacuum) to 99 s (44 atoms, 36 k-points, cell with vacuum) on 16 vCPUs, summing to 6.6 min.", "Together these used 4.5 vCPU-hours.", "These runs were for 3 cuts of its faces together."]}}